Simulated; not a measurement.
{"formula": "C4H12N2O6V2", "space_group": "P2_1/c", "property": "relaxed structure and formation energy", "method": {"name": "r²SCAN+U+rVV10 (U = 1 eV on V)", "program": "dft", "known_error": "On molecular and organic crystals with hydrogen in our tests, none with a Hubbard U, it put 14 formation energies 0.1 eV per atom below their measured enthalpies, and made volumes 5% too small, on average. Its competing phases and elements may have used any of our builds. Put on one zero, their energies agreed within 0.13 meV per atom in nine of ten, but about one magnetic run in fifty ended in another state."}, "notes": ["The hull is built from a list of measured and predicted phases of these elements, in the same method. Most of those were relaxed by a learned potential and then loosely by DFT, which in a few left the potential's cell as it was.", "The energies of the metals with a U, and of O₂, F₂ and Cl₂, each have a shift that is fitted to measured formation enthalpies.", "The formation energy leaves out zero-point energy, which matters with so much hydrogen, and in our tests those of compounds rich in N–H bonds lay 0.06 to 0.19 eV per atom below their measured enthalpies.", "An organic compound can lie far above the hull and still keep, since its bonds change only over high barriers.", "The groups are judged by their atoms' distances, and leave out bonds to metals.", "A label such as H1 counts that element's sites, in the structure's order.", "The formation energy is relative to N₂ molecules, H₂ molecules, V's fitted energy, graphite and O₂'s fitted energy.", "Our list of phases has no other structure of this formula, so none was compared.", "In our tests on oxides, the gap in r²SCAN with a U missed measured ones by 0.5 eV on average, and was about as often too wide as too narrow."], "values": {"formation_energy_eV_per_atom": -0.852, "energy_above_hull_meV_per_atom": 138, "band_gap_eV": 3.71, "gap_is_direct": false, "least_direct_gap_eV": 3.74, "density_g_per_cm3": 2.09, "volume_Å3_per_atom": 8.75, "magnetic_order": "none", "covalent_groups_of_non_metals_per_formula_unit": {"C4H12N2": 1}, "dimensions_of_bonding": 1, "is_polar": false, "nearest_neighbours_Å": {"N–H": 1.03, "H–C": 1.09, "V–O": 1.62, "H–O": 1.64}, "neighbours": {"N": "2 H at 1.03 and 1.06 Å (107° apart) and 2 C at 1.49 Å (C–N–C 111°)", "H1, H3, H5 and H6": "1 C at 1.09 Å", "H2": "1 N at 1.06 Å, facing 1 O at 1.64 Å (N–H···O 166°)", "H4": "1 N at 1.03 Å, facing 1 O at 1.90 Å (N–H···O 162°)", "V": "4 O (1 at 1.62, 1 at 1.65 and 2 at 1.82 Å) [VO₄ tetrahedron, uneven bonds]", "C1 and C2": "2 H at 1.09 Å (108 to 110° apart), 1 N at 1.49 Å and 1 C at 1.51 Å (N–C–C 110°)", "O1": "1 H at 1.64 Å (bonded to another atom) and 1 V at 1.65 Å", "O2": "1 V at 1.62 Å", "O3": "2 V at 1.82 Å (124° apart)"}, "shortest_distances_of_other_pairs_Å": {"V–V": 3.2}, "lowest_mixture_of_other_formulas": [{"formula": "V(OH)3", "space_group": "R-3", "share_of_atoms": 0.538, "formation_energy_eV_per_atom": -1.631, "structure_is_by_analogy": true}, {"formula": "NH3", "space_group": "P2_13", "share_of_atoms": 0.308, "formation_energy_eV_per_atom": -0.365, "structure_is_from": "the Materials Project"}, {"formula": "C", "share_of_atoms": 0.154}], "energy_above_that_mixture_meV_per_atom": 138}, "measured": ["Measured at an unlisted temperature: a = 6.132 Å, b = 13.956 Å, c = 5.507 Å and β = 103.20° (Tyrselová et al., Acta Crystallographica C, 1996; COD 2004352). The relaxed volume is 0.8% smaller. In the measured cell, the relaxed fractional coordinates put every atom but H within 0.14 Å of its measured place, and every H within 0.31 Å. A measured place of H is often rough, above all where it was found with X-rays, which hardly see H and put it too near the atom that it is bonded to.", "Measured: volume 8.82 Å³/atom (293 K, diffraction)."], "structure": {"cell": {"a": 6.004, "b": 14.129, "c": 5.482, "beta": 101.82}, "sites": [["N", "4e", 0.1425, 0.0777, 0.4595], ["H", "4e", 0.0314, 0.6543, 0.808], ["H", "4e", 0.0431, 0.1111, 0.3013], ["H", "4e", 0.125, 0.0554, 0.8323], ["H", "4e", 0.2882, 0.1178, 0.5124], ["H", "4e", 0.2913, 0.5197, 0.7527], ["H", "4e", 0.3143, 0.5486, 0.0735], ["V", "4e", 0.4186, 0.6913, 0.4831], ["C", "4e", -0.0118, 0.5808, 0.8367], ["C", "4e", 0.2012, 0.5217, 0.9058], ["O", "4e", 0.1424, 0.6739, 0.3939], ["O", "4e", 0.4484, 0.1001, 0.0958], ["O", "4e", 0.5033, 0.2062, 0.681]], "relaxed_in": "r²SCAN+U+rVV10 (U = 1 eV on V)", "before_relaxation": {"source": "a measured one from the Crystallography Open Database", "space_group": "P2_1/c", "cell": {"a": 6.132, "b": 13.956, "c": 5.507, "beta": 103.2}, "sites": [["N", "4e", 0.1301, 0.0818, 0.4708], ["H", "4e", 0.0454, 0.6404, 0.8086], ["H", "4e", 0.0516, 0.1078, 0.3439], ["H", "4e", 0.0912, 0.0558, 0.8172], ["H", "4e", 0.2407, 0.1153, 0.5178], ["H", "4e", 0.2759, 0.5069, 0.7901], ["H", "4e", 0.2946, 0.5343, 0.0623], ["V", "4e", 0.4321, 0.6919, 0.487], ["C", "4e", 0.0005, 0.5789, 0.8355], ["C", "4e", 0.1997, 0.5155, 0.9157], ["O", "4e", 0.1633, 0.6748, 0.3926], ["O", "4e", 0.441, 0.0993, 0.083], ["O", "4e", 0.4892, 0.2076, 0.6799]]}}, "notes_on_the_results": {"notes": ["DFT reaches this structure both by itself and after a learned potential has taken the relaxation's first steps. No distortion of lower symmetry was looked for, except any that an order of spins or orbitals brings, so the crystal may be unstable against one.", "Through its 4 O, V shares corners with 2 V (V–O–V 124°). That count leaves out N and C.", "The strongest bonds, judged by their lengths, form chains and separate C₄H₁₂N₂ groups, and the shortest contact between those is H–O at 1.64 Å. Between atoms other than H it is N–O at 2.68 Å.", "The relaxed crystal is itself among the listed phases, and the Materials Project or the COD lists a sample in its space group.", "No moments survive from a start with parallel spins.", "Occupations of the d shells' natural orbitals, out of 1 for each spin, with U = 1 eV on V: V, 0.39, 0.36, 0.32, 0.31, 0.27 in both spins.", "The band gap is indirect, from Γ to the zone-boundary point k = (0.5, 0, 0). The least direct gap lies at Γ. Here k is in the reciprocal axes of the conventional cell."]}, "run_times": {"relaxation_and_ground_state": ["The learned potential PET-OMat, first guess at the structure, which DFT may not use (52 atoms): 22 s on 4 vCPUs (AMD EPYC).", "r²SCAN+U+rVV10 single point, 2 runs (52 atoms, 20 k-points, spin-polarised): 10 to 12 s each on 16 vCPUs (AMD EPYC).", "r²SCAN+U+rVV10 relaxation, 5 runs (52 atoms): from 11 s (20 k-points, 2 steps) to 37 s (20 k-points, 14 steps) on 16 vCPUs (AMD EPYC), summing to 1.8 min.", "r²SCAN+U+rVV10 single point with band energies, 2 runs (52 atoms, 96 k-points): 17 s (bands at 26 k-points) and 24 s (bands at 61 k-points) on 16 vCPUs (AMD EPYC).", "Together these used 48 vCPU-minutes."]}}